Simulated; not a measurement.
{"formula": "Pd14InSb", "space_group": "P4/mmm", "property": "optical response and colour of a metal", "method": {"name": "r²SCAN", "program": "dft", "known_error": "In our tests on 21 metals, its reflectance near 633 nm missed the measured one by 4 percentage points in the median, but by 19 to 28 in copper, TiN and AuAl₂, and in an earlier test by 38 in VN."}, "notes": ["The spectrum is that of independent particles, without local fields or spin–orbit coupling. The free electrons' damping isn't calculated, but taken as 0.1 eV. The transitions between bands are smeared by 0.1 eV, and their lifetimes, which would smooth peaks and dips, are left out.", "A reflectance is a flat surface's at normal incidence, and the colour is that of its mirror reflection in daylight. They and ε are means over polarisations. The film is free-standing and has that mean ε, and the sunlight is AM1.5G. The sphere is far smaller than the wavelength, and a value for a range is a mean over photon energy.", "The lowest plasmon is taken as the first energy at which ε₁ rises through zero with an ε₂ under 2, or under 5 if that zero is sharp."], "values": {"unscreened_plasma_energy_of_free_electrons_eV": 4.13, "least_unscreened_plasma_energy_over_polarisations_eV": 4.06, "polarisation_of_plasmon_and_onset": "none, as they are those of the mean ε", "lowest_plasmon_eV": null, "interband_onset_eV": null, "reflectance_percent": {"450 nm": 58, "550 nm": 61, "633 nm": 67, "650 nm": 67}, "permittivity_at_633_nm": {"ε1": -11, "ε2": 19}, "interband_ε2": {"0.5 eV": 106, "0.75 eV": 58, "1 eV": 43, "1.25 eV": 33, "1.5 eV": 28, "2 eV": 18, "3 eV": 11, "5 eV": 5.5}, "plasmonic_quality_−ε1/ε2_at_633_nm": 0.61, "colour_CIELAB": {"L*": 83, "a*": 2, "b*": 4, "C*": 4}, "sunlight_absorbed_by_an_opaque_piece_percent": 32, "daylight_through_a_10_nm_film_percent": 25, "width_of_hyperbolic_range_eV": 0.0, "absorption_of_a_small_sphere_in_water_um2_per_um3": {"400 to 700 nm": 18, "700 to 1350 nm": 4.0}, "mean_interband_ε2_from_800_to_2500_nm": 48}, "structure": {"cell": {"a": 5.687, "c": 7.65}, "sites": [["Pd", "1a", 0, 0, 0], ["Pd", "1c", 0.5, 0.5, 0], ["Pd", "2e", 0, 0.5, 0.5], ["Pd", "2f", 0, 0.5, 0], ["Pd", "8r", 0.2511, 0.2511, 0.2493], ["In", "1b", 0, 0, 0.5], ["Sb", "1d", 0.5, 0.5, 0.5]], "relaxed_in": "r²SCAN", "starting_structure": "a calculated one from the Alexandria database"}, "ground_state": {"method": "r²SCAN", "program": "dft", "energy_above_hull_meV_per_atom": 13, "magnetic_order": "none"}, "notes_on_the_results": {"notes": ["The free electrons' plasma energy is 4.13 eV (4.2 across c and 4.1 along c). The mean ε₁ first rises through zero at 7.05 eV, but with an ε₂ of 3.0 that is too damped to count as a plasmon. With such a loss a zero counts only if its width is under a fifth of its energy, and this one's width is 5.14 eV. The mean ε has no plasmon up to 24 eV.", "The mean ε₂ of the transitions between bands is already over 1 at 0.3 eV, the lowest energy that is looked at, so no onset is given.", "The absorption of a small sphere of it in water has no strong, clear peak between 0.5 and 5 eV, but rises to 87 μm² per μm³ by 5 eV. The sphere's plasmon needs ε₁ near −3.5 and a small ε₂.", "From 7.04 eV to 7.14 eV, ε₁ is negative for one polarisation and positive for another. But to count as hyperbolic it has to be larger in size than ε₂ in both, and no such range is 0.05 eV wide. Within that stretch it comes nearest at 7.07 eV, where ε is 0.05 + 3.0i across c and −0.04 + 2.9i along c."]}, "run_times": {"this_property": ["r²SCAN single point with independent-particle optics (16 atoms, 256 k-points, 288 bands, k·p interpolation between the k-points): 3.5 min on 4 vCPUs (Intel Xeon)."]}}